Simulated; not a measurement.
{"formula": "InVSe3", "space_group": "P2_1/m", "property": "infrared spectrum", "method": {"name": "r²SCAN, from the harmonic vibrations at Γ and the Born charges, with those charges from Berry phases, and with the electronic permittivity in PBEsol+U (U = 2.4 eV on V)", "program": "dft", "known_error": "In our tests of r²SCAN on 200 measured infrared and Raman lines of 41 crystals, half of the frequencies were within 1.6% and nine in ten within 7%, soft ones worst, but no intensity was compared with a measurement; none of those tests was on a magnet."}, "notes": ["By symmetry, the optical modes are 10Ag + 5Bg, seen in Raman spectra alone; and 4Au + 8Bu, seen in infrared spectra alone.", "Only a few kinds of bond are examined in naming a mode's motion, so it may also stretch others.", "The lines are at their harmonic, transverse frequencies. Stability away from Γ wasn't calculated. Intensities are areas, averaged over directions and for a mole of the formula as it's written. A relative one has the largest as 100, and is null where symmetry forbids the line. Brackets give the direction of the field that is absorbed. Only the main shares of the kinetic energy are given.", "The remaining notes are on the crystal's structure and ground state.", "r²SCAN can choose the wrong magnetic order, or give one to a crystal that really has none."], "caution": "Some of these results are doubtful; see the notes after them.", "structure": {"cell": {"a": 6.89, "b": 3.898, "c": 9.008, "beta": 94.38}, "sites": [["In", "2e", 0.1764, 0.25, 0.3993], ["V", "2e", 0.4213, 0.25, 0.8682], ["Se", "2e", 0.0687, 0.25, 0.6803], ["Se", "2e", 0.5203, 0.25, 0.3194], ["Se", "2e", 0.7379, 0.25, 0.9958]], "relaxed_in": "r²SCAN", "starting_structure": "a calculated one from the Alexandria database"}, "values": {"infrared_active_lines": 12, "strongest_line_cm-1": 238, "its_intensity_km_per_mol": 135, "total_intensity_km_per_mol": 602, "highest_polar_longitudinal_frequency_cm-1": 300, "lines": [{"frequency_cm-1": 27, "symmetry": "Ag", "relative_intensity": null, "raman_active": true, "kinetic_energy": "In 63%, Se 37%"}, {"frequency_cm-1": 47, "symmetry": "Au (∥ b)", "relative_intensity": 10, "raman_active": false, "kinetic_energy": "Se 48%, In 39%"}, {"frequency_cm-1": 57, "symmetry": "Bg", "relative_intensity": null, "raman_active": true, "kinetic_energy": "In 69%, Se 31%"}, {"frequency_cm-1": 61, "symmetry": "Bu (⊥ b)", "relative_intensity": 8, "raman_active": false, "kinetic_energy": "Se 55%, In 31%"}, {"frequency_cm-1": 74, "symmetry": "Bu (⊥ b)", "relative_intensity": 8, "raman_active": false, "kinetic_energy": "Se 69%, V 17%"}, {"frequency_cm-1": 75, "symmetry": "Ag", "relative_intensity": null, "raman_active": true, "kinetic_energy": "Se 57%, In 32%"}, {"frequency_cm-1": 95, "symmetry": "Bg", "relative_intensity": null, "raman_active": true, "kinetic_energy": "Se 74%, V 22%"}, {"frequency_cm-1": 106, "symmetry": "Ag", "relative_intensity": null, "raman_active": true, "kinetic_energy": "Se 84%"}, {"frequency_cm-1": 127, "symmetry": "Ag", "relative_intensity": null, "raman_active": true, "kinetic_energy": "Se 73%, In 22%"}, {"frequency_cm-1": 129, "symmetry": "Au (∥ b)", "relative_intensity": 27, "raman_active": false, "kinetic_energy": "Se 99%"}, {"frequency_cm-1": 133, "symmetry": "Bg", "relative_intensity": null, "raman_active": true, "kinetic_energy": "Se 99%"}, {"frequency_cm-1": 139, "symmetry": "Bu (⊥ b)", "relative_intensity": 1, "raman_active": false, "kinetic_energy": "Se 96%"}, {"frequency_cm-1": 159, "symmetry": "Ag", "relative_intensity": null, "raman_active": true, "kinetic_energy": "Se 74%, In 26%", "motion": "stretches In–Se"}, {"frequency_cm-1": 160, "symmetry": "Bu (⊥ b)", "relative_intensity": 43, "raman_active": false, "kinetic_energy": "Se 81%, In 16%", "motion": "stretches In–Se"}, {"frequency_cm-1": 181, "symmetry": "Au (∥ b)", "relative_intensity": 70, "raman_active": false, "kinetic_energy": "Se 68%, In 32%", "motion": "stretches In–Se"}, {"frequency_cm-1": 183, "symmetry": "Ag", "relative_intensity": null, "raman_active": true, "kinetic_energy": "Se 89%"}, {"frequency_cm-1": 186, "symmetry": "Bg", "relative_intensity": null, "raman_active": true, "kinetic_energy": "Se 72%, In 27%", "motion": "stretches In–Se"}, {"frequency_cm-1": 194, "symmetry": "Ag", "relative_intensity": null, "raman_active": true, "kinetic_energy": "Se 95%", "motion": "stretches In–Se and V–Se"}, {"frequency_cm-1": 202, "symmetry": "Bu (⊥ b)", "relative_intensity": 86, "raman_active": false, "kinetic_energy": "Se 67%, In 33%", "motion": "stretches In–Se"}, {"frequency_cm-1": 207, "symmetry": "Au (∥ b)", "relative_intensity": 6, "raman_active": false, "kinetic_energy": "V 74%, Se 26%", "motion": "stretches V–Se"}, {"frequency_cm-1": 209, "symmetry": "Bu (⊥ b)", "relative_intensity": 43, "raman_active": false, "kinetic_energy": "V 64%, Se 20%, In 16%", "motion": "stretches V–Se"}, {"frequency_cm-1": 222, "symmetry": "Bg", "relative_intensity": null, "raman_active": true, "kinetic_energy": "V 77%, Se 23%", "motion": "stretches V–Se"}, {"frequency_cm-1": 227, "symmetry": "Ag", "relative_intensity": null, "raman_active": true, "kinetic_energy": "V 76%, Se 22%", "motion": "stretches V–Se"}, {"frequency_cm-1": 238, "symmetry": "Bu (⊥ b)", "relative_intensity": 100, "raman_active": false, "kinetic_energy": "Se 57%, In 31%", "motion": "stretches In–Se"}, {"frequency_cm-1": 249, "symmetry": "Ag", "relative_intensity": null, "raman_active": true, "kinetic_energy": "Se 52%, In 48%", "motion": "stretches In–Se"}, {"frequency_cm-1": 296, "symmetry": "Bu (⊥ b)", "relative_intensity": 45, "raman_active": false, "kinetic_energy": "V 64%, Se 36%", "motion": "stretches V–Se"}, {"frequency_cm-1": 301, "symmetry": "Ag", "relative_intensity": null, "raman_active": true, "kinetic_energy": "V 81%, Se 19%", "motion": "stretches V–Se"}]}, "ground_state": {"method": "r²SCAN", "program": "dft", "energy_above_hull_meV_per_atom": 54, "magnetic_order": "antiferromagnetic"}, "notes_on_the_results": {"notes": ["HSE06 gave no electronic permittivity. The electrons, or their response, did not reach self-consistency. So PBEsol stood in for HSE06, with a U of 2.4 eV on V. In our tests PBEsol+U's value was 8 to 34% above HSE06's in seven magnets, and 81% in one with a narrow gap, so it doesn't compare well with another crystal's in HSE06.", "The second strongest line, at 202 cm⁻¹, is 86% as strong as the strongest, so a small error could make them change places.", "The Born charges, as means over directions and each element's atoms, are 3.05 for In, 0.94 for V and −1.33 for Se. A line's dipole needn't follow from the mean Born charges, since their principal values run from 2.54 to 3.77 for In, from 0.32 to 1.67 for V and from −2.65 to 0.42 for Se.", "The remaining notes are on the crystal's structure and ground state.", "Without a U, the gap in r²SCAN of a compound with moments on an open d shell can be several times too narrow."]}, "run_times": {"this_property": ["r²SCAN finite-difference Γ-point phonons with their ground state (20 atoms, 80 k-points, spin-polarised): 29 min on 16 vCPUs (Intel Xeon).", "r²SCAN single point with Berry-phase polarisation, 21 runs (20 atoms, 160 k-points, spin-polarised): 60 s to 3.7 min each on 16 vCPUs, summing to 47 min.", "HSE06 single point (20 atoms, 18 k-points, spin-polarised): 2.2 min on 16 vCPUs (Intel Xeon).", "HSE06 DFPT permittivity and Born charges with their ground state, stopped by an error, 2 runs (20 atoms, 18 k-points, spin-polarised): 36 to 37 min each on 32 vCPUs (Intel Xeon).", "PBEsol+U single point, 4 runs (20 atoms, spin-polarised): from 19 s (15 k-points, light settings) to 46 s (24 k-points) on 4 vCPUs (Intel Xeon), summing to 1.8 min.", "PBEsol+U single point (20 atoms, 80 k-points, spin-polarised): 39 s on 16 vCPUs (Intel Xeon).", "PBEsol+U search for the lowest filling of the orbitals, 2 runs (20 atoms, 8 k-points, spin-polarised, light settings): 28 to 33 s each on 4 vCPUs (Intel Xeon).", "PBEsol+U single point with band energies, 3 runs (20 atoms, 80 k-points, spin-polarised): from 32 s (bands at 11 k-points) to 51 s (bands at 44 k-points) on 16 vCPUs, summing to 2.1 min.", "PBEsol+U DFPT permittivity and Born charges with their ground state (20 atoms, 80 k-points, 336-point k-mesh for the density and further k-points of its own for the field's response, spin-polarised): 7.3 min on 32 vCPUs (Intel Xeon).", "Together these used 64 vCPU-hours."]}}